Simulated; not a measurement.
{"formula": "Pd2IrSe2", "space_group": "Ibam", "property": "electric field gradients and quadrupole couplings", "method": {"name": "r²SCAN", "program": "dft", "known_error": "These runs use's own PAW data, which differ from the ground state's."}, "notes": ["The gradients are for atoms at rest. Vzz is the tensor's principal value of largest size. A coupling is the size of eQVzz/h, for the isotope's tabulated quadrupole moment Q (Stone, IAEA, INDC(NDS)-0833, 2021).", "Spin–orbit coupling is left out, which can move the gradients at and beside Ir. In our tests it moved some heavy elements' by next to nothing, and Bi's in Bi₂Se₃ by over half."], "caution": "Some of these results are doubtful; see the notes after them.", "structure": {"cell": {"a": 6.094, "b": 10.446, "c": 5.418}, "sites": [["Pd", "8j", 0.1231, 0.3864, 0], ["Ir", "4a", 0, 0, 0.25], ["Se", "8j", 0.2241, 0.1466, 0]], "relaxed_in": "r²SCAN", "starting_structure": "a calculated one from the Alexandria database"}, "values": {"sites": {"Pd": {"Vzz_1e21_V_per_m2": null}, "Ir": {"Vzz_1e21_V_per_m2": 9.16, "asymmetry": 0.28, "Vzz_axis": "along b", "isotope": "191Ir", "quadrupole_coupling_size_MHz": 181, "highest_NQR_line_MHz": 91.6}, "Se": {"Vzz_1e21_V_per_m2": -11.7, "asymmetry": 0.27}}}, "ground_state": {"method": "r²SCAN", "program": "dft", "energy_above_hull_meV_per_atom": 126, "magnetic_order": "none"}, "notes_on_the_results": {"notes": ["In 10²¹ V/m², Vzz comes out as −3.29 (asymmetry 0.30) at Pd. That isn't given as a value, since it's what is left of large parts that cancel, on which our codes have disagreed.", "By Löwdin's projections in the DFT code, Ir's d orbitals hold 8.03 electrons, and dxy + dx²−y² − (dxz + dyz)/2 − dz² is +0.04, with z along the axis of Vzz. These counts move charge from anions to cations, so they compare only between sites with like neighbours, and to about 0.03 electron. A positive imbalance makes Vzz more positive, but uneven p orbitals, which aren't counted, often outweigh it.", "The gradient at Ir is less sure than the known error says.", "At Se, a coarser mesh of k-points may change the gradient by up to a quarter, or by 0.04 × 10²¹ V/m² where it is small."]}, "run_times": {"this_property": ["r²SCAN single point with electric field gradients (10 atoms, 2,400 k-points): 31 s on 16 vCPUs (Intel Xeon).", "r²SCAN single point with electric field gradients on a coarser k-mesh as a check (10 atoms, 1,152 k-points): 1.8 min on 4 vCPUs (Intel Xeon).", "r²SCAN single point (10 atoms, 576 k-points): 25 s on 4 vCPUs (AMD EPYC).", "Together these used 17 vCPU-minutes."]}}